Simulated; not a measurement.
{"formula": "SnNb3O6", "space_group": "P6_3/mcm", "property": "relaxed structure and formation energy", "method": {"name": "r²SCAN", "program": "dft", "known_error": "On oxides and halides in our tests, it missed measured formation enthalpies by 0.07 eV per atom and volumes by 1% on average. Its competing phases and elements may have used any of our builds. Put on one zero, their energies agreed within 0.13 meV per atom in nine of ten, but about one magnetic run in fifty ended in another state."}, "notes": ["The values with spin–orbit coupling rest on a further run, with no atom moved. All the others leave it out.", "The hull is built from a list of measured and predicted phases of these elements, in the same method. Most of those were relaxed by a learned potential and then loosely by DFT, which in a few left the potential's cell as it was.", "In our tests the cohesive energies of 22 transition metals missed by 0.4 eV per atom on average, and a compound carries its elements' errors in proportion.", "The states at the Fermi level are averaged over about 0.1 eV.", "A label such as Nb1 counts that element's sites, in the structure's order.", "The formation energy is relative to grey Sn, bcc Nb and O₂ molecules.", "Our list of phases has no other structure of this formula, so none was compared."], "caution": "Some of these results are doubtful; see the notes after them.", "structure": {"cell": {"a": 5.088, "c": 12.616}, "sites": [["Sn", "2b", 0, 0, 0], ["Nb", "2a", 0, 0, 0.25], ["Nb", "4c", "1/3", "2/3", 0.25], ["O", "12k", 0.3296, 0, 0.1511]], "relaxed_in": "r²SCAN", "before_relaxation": {"source": "a guess, made by putting other elements into a known structure and scaling its cell", "space_group": "P6_3/mcm", "cell": {"a": 5.071, "c": 12.552}, "sites": [["Sn", "2b", 0, 0, 0], ["Nb", "2a", 0, 0, 0.25], ["Nb", "4c", "1/3", "2/3", 0.25], ["O", "12k", 0.335, 0, 0.1422]]}}, "values": {"formation_energy_eV_per_atom": -2.311, "energy_above_hull_meV_per_atom": 202, "cohesive_energy_eV_per_atom": 6.27, "band_gap_eV": 0.0, "states_at_fermi_level_per_eV_per_atom": 0.24, "unenhanced_sommerfeld_coefficient_mJ_per_K2_per_mol_of_atoms": 0.58, "density_g_per_cm3": 5.79, "volume_Å3_per_atom": 14.14, "magnetic_order": "none", "formation_energy_with_spin_orbit_eV_per_atom": -2.307, "band_gap_with_spin_orbit_eV": 0.0, "states_at_fermi_level_with_spin_orbit_per_eV_per_atom": 0.23, "dimensions_of_bonding": 3, "is_polar": false, "nearest_neighbours_Å": {"Nb–O": 2.09, "Sn–O": 2.54}, "neighbours": {"Sn": "6 O at 2.54 Å", "Nb1": "6 O at 2.09 Å and 6 Nb at 2.94 Å [NbO₆ trigonal prism]", "Nb2": "6 O at 2.11 Å and 6 Nb at 2.94 Å [NbO₆ trigonal prism]", "O": "3 Nb (1 at 2.09 and 2 at 2.11 Å) and 1 Sn at 2.54 Å"}, "shortest_distances_of_other_pairs_Å": {"Sn–Nb": 3.15}, "lowest_mixture_of_other_formulas": [{"formula": "NbO2", "space_group": "I4_1/a", "share_of_atoms": 0.9, "formation_energy_eV_per_atom": -2.793, "structure_is_from": "the Materials Project"}, {"formula": "Sn", "share_of_atoms": 0.1}], "energy_above_that_mixture_meV_per_atom": 202}, "notes_on_the_results": {"notes": ["A learned potential took the relaxation's first steps, and DFT finished it. Its relaxation looked for no distortion of lower symmetry, except any that an order of spins or orbitals brings. A separate calculation of its harmonic phonons, in the same method, gave an imaginary mode. That may mean that the crystal would distort at 0 K, but in a metal or a magnet it can also be only an error of that calculation. These values are for the structure as given.", "Through its 6 O, Sn shares faces with 2 Nb, and corners with 12 Nb. Through its 6 O, Nb1 shares faces with 2 Sn, and edges with 6 Nb. Through its 6 O, Nb2 shares edges with 6 Nb, and corners with 6 Sn.", "No lower state came from starting with parallel or opposed spins.", "Its electrons could fill whole bands, but these overlap the next by at least 1.64 eV."]}, "run_times": {"relaxation_and_ground_state": ["The learned potential PET-MAD, first guess at the structure, which DFT may not use (20 atoms): 10 s on 4 vCPUs (Intel Xeon).", "r²SCAN single point, 8 runs (20 atoms): from 9 s (147 k-points, light settings) to 30 s (147 k-points, spin-polarised, light settings) on 4 vCPUs (AMD EPYC), summing to 2.4 min.", "r²SCAN single point, 4 runs: from 8 s (20 atoms, 400 k-points) to 17 s (40 atoms, 72 k-points, spin-polarised, light settings) on 16 vCPUs (AMD EPYC), summing to 47 s.", "r²SCAN relaxation (20 atoms, 192 k-points, 5 steps): 11 s on 16 vCPUs (AMD EPYC).", "r²SCAN single point with band energies (20 atoms, 256 k-points, bands at 104 k-points): 13 s on 16 vCPUs (AMD EPYC).", "r²SCAN single point with density of states (20 atoms, 108 k-points, 864-point k-mesh for the density of states): 11 s on 16 vCPUs (AMD EPYC).", "r²SCAN+SOC single point with density of states (20 atoms, 108 k-points, 864-point k-mesh for the density of states): 28 s on 16 vCPUs (AMD EPYC).", "Together these used 39 vCPU-minutes."]}}